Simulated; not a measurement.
{"material": "amorphous Y₀.₇B₀.₃O₁.₀₉N₀.₂₇ on 4H-SiC", "family": "amorphous insulators on GaN and silicon carbide", "design": {"channel": "4H-SiC", "host": "Y", "guest": "B", "share": 0.3, "nitrogen": 0.2}, "what": "one cell of amorphous Y₀.₇B₀.₃O₁.₀₉N₀.₂₇", "formula": "Y33B14N13O51", "method": "Quenched from the melt with the learned potential PET-MAD, which also gave the vibrations, and relaxed with its cell in r²SCAN (our DFT code). The gap with vibrations is from one snapshot, so its difference from the gap at rest is noisy. A gap is at Γ. It passes over one filled level for every 20 anions, and up to as many empty ones that are spread over fewer than ten atoms. The optical permittivity is from r²SCAN in VASP.", "check_against_measurements": {"summary": "Barriers for holes were compared with 18 photoemission values from three groups, mostly of simple oxides on GaN. A change of insulator within one group's values was 0.63 eV off, against 1.03 eV for predicting no change, but among the metal oxides alone it was hardly better than predicting no change. Barriers for electrons failed the same check (1.6 eV off, no better than no change), and oxynitrides, the interface's own dipole and the other properties are unchecked.", "properties": {"barrier for holes": {"bar": "missed, with an error in a change of 0.63 eV, where 0.5 was allowed and predicting no change gives 1.03", "least_change_taken_as_resolved": "0.65 eV"}}, "failed": {"barrier for electrons": "an error in a change of 1.63 eV, against a bar of 0.50 and 1.60 for predicting no change"}}, "known_limit": "Against 12 measured cases on GaN and SiC, ten of this method's conduction edges were within about 0.8 eV, as often high as low. MgO's was about 3 eV too low, and that of an oxide of Al and Ti 1.5 eV too high. So a change in the barrier for electrons between insulators was no better than predicting none.", "caveats": ["By our own rule, a cell is partly crystallised if its cations' strongest Bragg peak is over half a perfect crystal's. Glassy ones have 0.15 to 0.4 of it, and some lie between.", "The hybrid's gaps of these glasses can miss those of real films by about 2 eV either way. Silica's is 9.9 eV against a measured 8.9 (Afanas'ev and Stesmans, 2000), and MgO's barriers on GaN are 2.3 eV for holes and 0.1 for electrons, against a measured 1.2 and 2.8 (Supardan and colleagues, 2019)."], "quench_ps": 13.8, "partly_crystallised": false, "density_g_cm3": 4.368, "optical_permittivity_zz": 3.758, "gap_ev": {"r2scan": 3.519, "hse06": 4.33, "dielectric_dependent_pbe0": 5.189, "dielectric_dependent_pbe0_with_vibrations": 4.944}, "cations": {"B": {"anions_around": 2.786, "median_bond_angstrom": 1.38}, "Y": {"anions_around": 6.273, "median_bond_angstrom": 2.307}}, "largest_force_left_ev_angstrom": 0.02, "structure_from_learned_potential": {"lattice_angstrom": [[11.632, 0.0, 0.0], [0.0, 11.632, 0.0], [0.0, 0.0, 11.632]], "sites_fractional": [["B", 0.8518, 0.9136, 0.8565], ["N", 0.978, 0.3879, 0.1493], ["N", 0.8287, 0.5403, 0.4072], ["Y", 0.1599, 0.435, 0.1127], ["Y", 0.982, 0.9914, 0.1377], ["Y", 0.5579, 0.7747, 0.8205], ["Y", 0.6033, 0.2491, 0.672], ["N", 0.2111, 0.8431, 0.5318], ["O", 0.7619, 0.8536, 0.7984], ["O", 0.0712, 0.7448, 0.0763], ["Y", 0.7214, 0.8761, 0.1097], ["N", 0.5804, 0.3343, 0.1453], ["Y", 0.7917, 0.0696, 0.3545], ["O", 0.4067, 0.8964, 0.8997], ["Y", 0.0536, 0.0227, 0.4965], ["O", 0.9169, 0.2102, 0.7925], ["O", 0.9291, 0.9604, 0.7812], ["O", 0.5925, 0.2301, 0.4817], ["O", 0.5464, 0.3486, 0.8214], ["Y", 0.3831, 0.54, 0.603], ["Y", 0.5081, 0.0787, 0.3937], ["O", 0.9847, 0.6733, 0.2493], ["O", 0.9019, 0.6157, 0.6922], ["O", 0.0129, 0.4394, 0.6999], ["O", 0.24, 0.7894, 0.3285], ["O", 0.7526, 0.3837, 0.6685], ["Y", 0.2793, 0.2504, 0.5954], ["O", 0.5473, 0.622, 0.5552], ["B", 0.2699, 0.9426, 0.5294], ["O", 0.3245, 0.4538, 0.9855], ["Y", 0.3315, 0.6227, 0.2804], ["N", 0.843, 0.9161, 0.2549], ["O", 0.3964, 0.0827, 0.236], ["Y", 0.7243, 0.5763, 0.5873], ["Y", 0.2457, 0.9769, 0.2738], ["Y", 0.2158, 0.8373, 0.9445], ["Y", 0.0712, 0.0885, 0.7944], ["B", 0.3161, 0.6507, 0.8014], ["B", 0.8822, 0.4393, 0.4197], ["O", 0.0234, 0.1185, 0.9873], ["N", 0.0708, 0.0542, 0.3105], ["O", 0.169, 0.6081, 0.1943], ["N", 0.2228, 0.966, 0.0867], ["B", 0.3267, 0.3763, 0.391], ["O", 0.66, 0.74, 0.9835], ["O", 0.2661, 0.4123, 0.4835], ["Y", 0.696, 0.177, 0.1013], ["B", 0.0555, 0.672, 0.9738], ["O", 0.5282, 0.8473, 0.1645], ["O", 0.8714, 0.1549, 0.1799], ["O", 0.6296, 0.0226, 0.0311], ["B", 0.6469, 0.4128, 0.1007], ["B", 0.8023, 0.1881, 0.8194], ["O", 0.8623, 0.9029, 0.9737], ["Y", 0.9504, 0.3015, 0.979], ["O", 0.098, 0.1766, 0.6181], ["N", 0.2869, 0.6486, 0.921], ["B", 0.9311, 0.5122, 0.7437], ["N", 0.4054, 0.2777, 0.4006], ["O", 0.746, 0.6942, 0.2154], ["O", 0.9597, 0.8643, 0.5485], ["O", 0.6623, 0.983, 0.4796], ["Y", 0.4472, 0.9994, 0.0602], ["Y", 0.9228, 0.2799, 0.6094], ["O", 0.4268, 0.6463, 0.7633], ["Y", 0.1546, 0.4884, 0.8294], ["O", 0.3979, 0.184, 0.0217], ["Y", 0.3782, 0.2942, 0.8627], ["O", 0.2491, 0.1353, 0.8373], ["Y", 0.8539, 0.7606, 0.3674], ["B", 0.4985, 0.8159, 0.2741], ["N", 0.3111, 0.0474, 0.5242], ["Y", 0.7937, 0.9449, 0.6194], ["Y", 0.2046, 0.1506, 0.0259], ["O", 0.4049, 0.6072, 0.0955], ["O", 0.3228, 0.4331, 0.2849], ["Y", 0.4023, 0.2689, 0.1964], ["O", 0.4286, 0.1761, 0.7029], ["B", 0.0765, 0.6771, 0.1789], ["B", 0.3443, 0.5709, 0.9996], ["O", 0.5123, 0.8836, 0.6739], ["B", 0.2526, 0.7633, 0.4431], ["N", 0.9323, 0.3362, 0.4231], ["Y", 0.0746, 0.7782, 0.6872], ["O", 0.2294, 0.6424, 0.7168], ["O", 0.4642, 0.8895, 0.3587], ["O", 0.7344, 0.1274, 0.7464], ["O", 0.5058, 0.7005, 0.3007], ["Y", 0.3663, 1.0, 0.7401], ["O", 0.6371, 0.1096, 0.2641], ["O", 0.4903, 0.382, 0.5652], ["Y", 0.5925, 0.6426, 0.1251], ["O", 0.1316, 0.3333, 0.9427], ["O", 0.0611, 0.5569, 0.9933], ["O", 0.6794, 0.6145, 0.7806], ["N", 0.0355, 0.7268, 0.8689], ["Y", 0.5572, 0.8029, 0.51], ["O", 0.7406, 0.7632, 0.5276], ["N", 0.716, 0.4942, 0.0561], ["B", 0.4998, 0.304, 0.4774], ["O", 0.2868, 0.3937, 0.7262], ["O", 0.7653, 0.2451, 0.9198], ["Y", 0.8296, 0.6853, 0.873], ["O", 0.8833, 0.0969, 0.5292], ["O", 0.2016, 0.2604, 0.1816], ["O", 0.1791, 0.9195, 0.77], ["Y", 0.0207, 0.2465, 0.2724], ["O", 0.309, 0.6637, 0.47], ["Y", 0.6969, 0.4401, 0.8526], ["Y", 0.8603, 0.5286, 0.2058], ["O", 0.8869, 0.4889, 0.8536]]}, "structure_after_r2scan": {"lattice_angstrom": [[11.879, 0.34, 0.171], [0.34, 11.448, -0.118], [0.171, -0.118, 11.429]], "sites_fractional": [["B", 0.8646, 0.9138, 0.8646], ["N", 0.9828, 0.4008, 0.1415], ["N", 0.8235, 0.5379, 0.4002], ["Y", 0.1602, 0.4364, 0.1106], ["Y", 0.984, 0.9867, 0.1432], ["Y", 0.5531, 0.76, 0.8244], ["Y", 0.6094, 0.2434, 0.6578], ["N", 0.2055, 0.8633, 0.5324], ["O", 0.7812, 0.8555, 0.8059], ["O", 0.0652, 0.7749, 0.0895], ["Y", 0.723, 0.8838, 0.1326], ["N", 0.5858, 0.3181, 0.138], ["Y", 0.7828, 0.0926, 0.3596], ["O", 0.4052, 0.8777, 0.9014], ["Y", 0.0394, 0.0073, 0.479], ["O", 0.9168, 0.2021, 0.7847], ["O", 0.9482, 0.9479, 0.786], ["O", 0.6133, 0.2291, 0.4568], ["O", 0.5512, 0.3506, 0.811], ["Y", 0.3892, 0.5427, 0.6017], ["Y", 0.5093, 0.0821, 0.382], ["O", 0.9948, 0.6793, 0.2647], ["O", 0.8917, 0.6004, 0.6888], ["O", 0.0121, 0.4237, 0.6857], ["O", 0.2402, 0.7985, 0.3283], ["O", 0.7553, 0.374, 0.6665], ["Y", 0.2691, 0.2391, 0.6106], ["O", 0.5435, 0.6343, 0.5654], ["B", 0.2717, 0.9554, 0.5326], ["O", 0.3517, 0.4247, 0.0277], ["Y", 0.3269, 0.6251, 0.2761], ["N", 0.8575, 0.924, 0.2744], ["O", 0.4, 0.089, 0.2265], ["Y", 0.7196, 0.5705, 0.5859], ["Y", 0.2532, 0.986, 0.267], ["Y", 0.2242, 0.8204, 0.951], ["Y", 0.0741, 0.0857, 0.7898], ["B", 0.3181, 0.6287, 0.8166], ["B", 0.8629, 0.427, 0.4051], ["O", 0.0339, 0.1315, 0.9831], ["N", 0.0791, 0.0609, 0.3004], ["O", 0.1725, 0.6218, 0.1758], ["N", 0.2353, 0.9645, 0.0798], ["B", 0.3345, 0.373, 0.3918], ["O", 0.6615, 0.7435, 0.9862], ["O", 0.2751, 0.3974, 0.4927], ["Y", 0.7, 0.161, 0.0851], ["B", 0.007, 0.7137, 0.9952], ["O", 0.5253, 0.8457, 0.1696], ["O", 0.868, 0.1574, 0.1762], ["O", 0.6275, 0.0125, 0.0134], ["B", 0.6486, 0.4034, 0.1066], ["B", 0.8061, 0.1839, 0.8154], ["O", 0.8661, 0.9234, 0.9845], ["Y", 0.9504, 0.3127, 0.972], ["O", 0.0935, 0.1585, 0.6049], ["N", 0.2787, 0.6007, 0.9308], ["B", 0.9264, 0.4966, 0.7355], ["N", 0.4279, 0.2843, 0.3836], ["O", 0.7358, 0.7122, 0.2298], ["O", 0.9569, 0.8503, 0.5472], ["O", 0.6579, 0.9906, 0.4899], ["Y", 0.4542, 0.9911, 0.0543], ["Y", 0.921, 0.2712, 0.5996], ["O", 0.4286, 0.627, 0.7816], ["Y", 0.142, 0.4981, 0.8081], ["O", 0.3971, 0.1728, 0.001], ["Y", 0.3884, 0.3001, 0.8575], ["O", 0.2437, 0.1557, 0.8113], ["Y", 0.8589, 0.7639, 0.3838], ["B", 0.4915, 0.8149, 0.2797], ["N", 0.3315, 0.0478, 0.5342], ["Y", 0.7903, 0.9436, 0.6258], ["Y", 0.2107, 0.1472, 0.0156], ["O", 0.4148, 0.6081, 0.0915], ["O", 0.3141, 0.4357, 0.2894], ["Y", 0.4025, 0.2786, 0.1765], ["O", 0.4399, 0.1765, 0.7008], ["B", 0.0769, 0.6935, 0.1849], ["B", 0.3539, 0.5453, 0.0138], ["O", 0.5206, 0.8842, 0.6864], ["B", 0.2471, 0.7728, 0.4456], ["N", 0.9014, 0.3143, 0.4094], ["Y", 0.0769, 0.7925, 0.7001], ["O", 0.2381, 0.6493, 0.7281], ["O", 0.4599, 0.8939, 0.3664], ["O", 0.7384, 0.1221, 0.747], ["O", 0.4941, 0.6976, 0.3039], ["Y", 0.3747, 0.0001, 0.7455], ["O", 0.6452, 0.0648, 0.2441], ["O", 0.5135, 0.3907, 0.5481], ["Y", 0.5953, 0.6485, 0.1293], ["O", 0.1266, 0.365, 0.9372], ["O", 0.9171, 0.6557, 0.0379], ["O", 0.6775, 0.6054, 0.7837], ["N", 0.0418, 0.7165, 0.8776], ["Y", 0.5623, 0.8137, 0.5148], ["O", 0.7381, 0.7622, 0.5409], ["N", 0.7131, 0.4875, 0.0656], ["B", 0.5195, 0.3091, 0.4581], ["O", 0.2888, 0.401, 0.7276], ["O", 0.7702, 0.245, 0.9185], ["Y", 0.8232, 0.6774, 0.874], ["O", 0.8759, 0.0902, 0.5312], ["O", 0.2026, 0.2624, 0.1714], ["O", 0.1878, 0.918, 0.7863], ["Y", 0.0127, 0.2483, 0.2586], ["O", 0.2953, 0.6658, 0.4728], ["Y", 0.6963, 0.4314, 0.8557], ["Y", 0.8619, 0.5503, 0.1914], ["O", 0.8912, 0.4737, 0.8515]]}, "run_times": ["r²SCAN and HSE06 on the channel's crystal in our DFT code (8 atoms): 8 s on 16 vCPUs (Intel Xeon).", "melt, quench and vibrations of the glass with PET-MAD, 6 runs (111 atoms): 1,964 to 2,758 s each on 4 vCPUs (AMD EPYC).", "r²SCAN relaxation of the glass in our DFT code, 6 runs (111 atoms): 169 to 713 s each on 16 vCPUs (Intel Xeon).", "levels of the glass in our DFT code, once with HSE06 and twice with dielectric-dependent PBE0, 6 runs (111 atoms): 288 to 372 s each on 16 vCPUs (Intel Xeon).", "melt and quench of the insulator on the channel with PET-MAD, 10 runs (283 atoms): 841 to 4,399 s each on 16 vCPUs (AMD EPYC, Intel Xeon).", "r²SCAN relaxation of the stack in our DFT code, 10 runs (379 atoms): 277 to 618 s each on 16 vCPUs (Intel Xeon)."]}